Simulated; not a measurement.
{"material": "Mo on BeTe(001)", "family": "semiconductors under one contact", "design": {"semiconductor": "BeTe", "face": "(001)", "contact": "Mo"}, "name": "Mo on BeTe(001)", "semiconductor": "BeTe", "semiconductor_face": "(001)", "contact": "Mo", "contact_structure": "bcc", "contact_space_group": "Im-3m", "spin": "none, so any magnetic order is left out", "terminating_element": null, "segregated_element": null, "method": "Periodic cells of alternating semiconductor and contact, each with two interfaces and its own orientation of the contact, which takes the strain. The learned potential PET-MAD chose each cell's endings and arrangement. Our DFT code then relaxed all but the semiconductor's middle in r²SCAN (PAW, 480 eV). A barrier joins r²SCAN's Fermi level to the bulk's HSE06 band edges through the electrostatic potential in that middle, with spin–orbit coupling in the valence edge. It and the interface energy are means of the cell's two interfaces. The interface energy is against the bulk semiconductor and the strained contact, whose strain energy is the learned potential's, at the chemical potentials given, and against the pure element for any added atoms. A relaxation has settled once its forces are under 0.12 eV/Å and the next step promises under 0.03 eV, or once they are under 0.35 eV/Å and two steps have gained under 0.03 eV.", "check_against_measurements": {"summary": "The calculated electron barriers were compared with 84 published values, for cleanly laid metals and a few silicides on 16 semiconductors, and their difference between two semiconductors under one contact was 0.42 eV off (root mean square), or 0.38 eV without two partly finished cases. Diamond, SiC, GaN and ZnO were then set aside, as their barriers had been 0.6 to 1.2 eV off in separate checks of changing the contact, and on the other eleven it was 0.30 eV off, against 0.58 eV for predicting none, with barriers that were 0.16 eV too low on average, and nearly 0.4 eV on ZnS, ZnTe and CdTe. The difference between two contacts on one III–V crystal was worse than predicting none, and so was that between two nitrides or other such compounds on Si or Ge. On Ge, counting a later comparison, six of the seven contacts that were calculated under 0.35 eV measure 0.49 to 0.60. The ordered alloys, InAs, GaSb, AlSb, AlP, BP, BAs, BeTe, CdSe, the polar faces of CdS, compound contacts on any of these but Si and Ge, hole barriers, interface energies and the effect of changing the face are unchecked.", "properties": {"electron barrier": {"bar": "missed, with an error in a change of 0.42 eV, against a bar of 0.40 and 1.50 for predicting no change, once two partly finished cases are counted", "least_change_taken_as_resolved": "0.45 eV"}}, "failed": {"a barrier's change between two contacts on one III–V crystal": "an error in a change of 0.22 eV, against a bar of 0.40 and 0.17 for predicting no change", "a barrier's change between two nitrides or other such compounds on Si or Ge": "an error in a change of 0.36 eV, against a bar of 0.40 and 0.26 for predicting no change"}}, "notes": ["every interface is clean and at 0 K; the search lets the outer 3 to 4 Å of each crystal mix, which for a reactive metal can take up most or all of the contact, as that may be only 11 Å thick", "the search is short and can miss the lowest arrangement, and the barriers have no image lowering or band bending", "the k-mesh is shifted to leave out the zone's centre, so states at a band's very edge aren't sampled; a negative barrier means that the Fermi level lies in the band, and its size is rough", "VASP supplied the band edges' small steps from the k-mesh to the true extrema, and the spin–orbit shift"], "caution": "Some of these results are doubtful; see the notes after them.", "electron_barrier_eV": 2.38, "hole_barrier_eV": 0.03, "hse06_band_gap_eV": 2.41, "interface_energy_J_per_m2": 1.8, "values_are": "means over the cells", "cells_without_a_result": 0, "barrier_standard_error_eV": 0.08, "barrier_standard_error_is": "from the 0.14 eV by which such a contact's cells usually scatter", "chemical_potentials_against_the_elements_eV": {"Be": -0.47, "Te": -0.47, "Mo": 0.0}, "cells": [{"contact_face": "(100)", "contact_strains_percent": [0.4, 0.4], "area_angstrom2": 80.1, "formula": "Be42Mo64Te47", "electron_barrier_eV": 2.36, "hole_barrier_eV": 0.04, "interface_energy_J_per_m2": 1.76, "k_mesh": [4, 4, 1], "largest_force_eV_per_angstrom": 0.085, "relaxation_settled": true, "thickest_mixed_layer_angstrom": 1.7, "contact_atoms": 64, "contact_atoms_over_3.6_angstrom_from_the_semiconductors": 33, "structure_from_the_learned_potential": {"lattice_angstrom": [[4.002, 8.005, 0.0], [-8.005, 4.002, 0.0], [1.371, 0.057, 38.44]], "species": ["Mo", "Mo", "Mo", "Mo", "Mo", "Mo", "Mo", "Mo", "Mo", "Mo", "Mo", "Mo", "Mo", "Mo", "Mo", "Mo", "Mo", "Mo", "Mo", "Mo", "Mo", "Mo", "Mo", "Mo", "Be", "Be", "Be", "Be", "Te", "Te", "Te", "Te", "Te", "Te", "Be", "Be", "Be", "Te", "Te", "Te", "Te", "Te", "Be", "Be", "Be", "Be", "Be", "Te", "Te", "Te", "Te", "Te", "Be", "Be", "Be", "Be", "Be", "Te", "Te", "Te", "Te", "Te", "Be", "Be", "Be", "Be", "Be", "Te", "Te", "Te", "Te", "Te", "Be", "Be", "Be", "Be", "Be", "Te", "Te", "Te", "Te", "Te", "Be", "Be", "Be", "Be", "Be", "Te", "Te", "Te", "Te", "Te", "Be", "Be", "Be", "Be", "Be", "Te", "Te", "Te", "Te", "Te", "Be", "Be", "Be", "Te", "Te", "Te", "Te", "Te", "Te", "Mo", "Be", "Mo", "Mo", "Mo", "Mo", "Mo", "Mo", "Mo", "Be", "Mo", "Mo", "Mo", "Mo", "Mo", "Mo", "Mo", "Mo", "Mo", "Mo", "Mo", "Mo", "Mo", "Mo", "Mo", "Mo", "Mo", "Mo", "Mo", "Mo", "Mo", "Mo", "Mo", "Mo", "Mo", "Mo", "Mo", "Mo", "Mo", "Mo", "Mo", "Mo"], "cartesian_positions_angstrom": [[-5.731, 5.302, -17.034], [-0.731, 10.311, -17.025], [-1.733, 3.306, -17.018], [-2.735, 6.295, -17.016], [-3.748, 9.306, -16.995], [1.266, 4.314, -17.0], [0.269, 7.289, -16.975], [3.264, 8.292, -16.962], [-2.737, 11.327, -15.426], [-3.705, 4.291, -15.432], [0.277, 2.294, -15.412], [-1.742, 8.272, -15.413], [1.315, 9.292, -15.392], [-4.728, 7.304, -15.386], [2.247, 6.307, -15.391], [-0.757, 5.296, -15.37], [-5.749, 5.321, -13.937], [-0.701, 10.228, -13.974], [-1.67, 3.204, -13.908], [-2.795, 6.288, -13.89], [-3.757, 9.364, -13.876], [1.175, 4.296, -13.841], [0.268, 7.326, -13.812], [3.304, 8.322, -13.682], [-6.468, 3.33, -12.899], [-3.822, 4.135, -12.895], [-4.793, 7.418, -12.856], [2.218, 6.217, -12.823], [-1.814, 8.339, -12.289], [-2.775, 1.432, -12.079], [0.472, 2.299, -12.041], [0.251, 5.718, -11.473], [-4.055, 10.742, -11.291], [-3.925, 5.792, -11.184], [-6.005, 5.997, -9.698], [1.96, 6.103, -9.745], [-2.132, 5.961, -9.366], [-1.976, 8.116, -8.531], [-1.972, 3.822, -8.539], [-6.018, 3.982, -8.515], [2.033, 4.043, -8.486], [1.968, 8.077, -8.482], [-3.991, 4.017, -7.12], [3.988, 8.014, -7.112], [-3.921, 7.999, -7.062], [-0.047, 4.006, -7.065], [-0.003, 7.989, -7.076], [-0.007, 10.014, -5.66], [-3.993, 6.0, -5.654], [-3.997, 10.012, -5.658], [0.002, 1.998, -5.651], [-0.005, 5.998, -5.645], [2.001, 6.004, -4.245], [-2.001, 2.001, -4.245], [-2.001, 6.004, -4.245], [-2.001, 10.006, -4.245], [-6.004, 6.004, -4.245], [2.001, 8.005, -2.83], [-2.001, 4.002, -2.83], [-2.001, 8.005, -2.83], [-6.004, 4.002, -2.83], [-6.004, 8.005, -2.83], [-4.002, 8.005, -1.415], [0.0, 0.0, -1.415], [0.0, 4.002, -1.415], [0.0, 8.005, -1.415], [-4.002, 4.002, -1.415], [-4.002, 10.006, 0.0], [0.0, 2.001, 0.0], [0.0, 6.004, 0.0], [0.0, 10.006, 0.0], [-4.002, 6.004, 0.0], [-2.001, 6.004, 1.415], [-2.001, 10.006, 1.415], [-6.004, 6.004, 1.415], [2.001, 6.004, 1.415], [-2.001, 2.001, 1.415], [-2.001, 8.005, 2.83], [-6.004, 4.002, 2.83], [-6.004, 8.005, 2.83], [2.001, 8.005, 2.83], [-2.001, 4.002, 2.83], [0.0, 4.002, 4.245], [0.0, 8.005, 4.245], [-4.002, 4.002, 4.245], [-4.002, 8.005, 4.245], [4.002, 8.005, 4.245], [0.008, 6.008, 5.66], [0.002, 9.984, 5.655], [-3.991, 6.022, 5.638], [-3.995, 10.005, 5.666], [-0.031, 1.991, 5.649], [-6.022, 6.036, 7.03], [2.004, 5.939, 7.087], [-2.017, 2.026, 7.099], [-1.982, 10.012, 7.114], [-1.992, 6.002, 7.11], [-5.9, 4.073, 8.401], [-2.196, 3.973, 8.472], [-5.969, 7.99, 8.483], [-2.027, 8.021, 8.537], [2.052, 7.907, 8.659], [-0.102, 4.115, 9.496], [-7.781, 4.137, 9.804], [-0.062, 7.841, 9.858], [-0.705, 5.807, 11.247], [-0.036, 2.155, 11.204], [-2.849, 10.372, 11.297], [0.456, 9.754, 11.925], [-4.312, 5.303, 11.913], [-5.434, 8.478, 11.976], [1.636, 7.228, 12.148], [-7.452, 4.282, 12.558], [-6.424, 6.354, 13.521], [-5.358, 3.263, 13.541], [-1.371, 1.373, 13.588], [0.618, 5.514, 13.674], [-2.24, 4.514, 13.609], [-4.367, 10.366, 13.668], [-3.406, 7.376, 13.674], [-0.353, 8.23, 13.854], [-4.356, 5.349, 15.039], [-3.351, 2.38, 15.071], [-0.357, 3.356, 15.114], [-5.356, 8.332, 15.121], [-7.341, 4.355, 15.135], [-2.342, 9.33, 15.143], [-1.41, 6.347, 15.166], [1.644, 7.386, 15.185], [-0.351, 8.38, 16.68], [-5.367, 3.345, 16.692], [-6.361, 6.35, 16.694], [-1.35, 1.37, 16.717], [-2.379, 4.335, 16.7], [0.622, 5.362, 16.756], [-4.367, 10.371, 16.737], [-3.353, 7.37, 16.752], [-1.36, 6.366, 18.285], [-0.359, 3.354, 18.275], [-5.364, 8.355, 18.275], [-4.364, 5.353, 18.236], [-3.366, 2.348, 18.259], [1.643, 7.364, 18.307], [-7.359, 4.36, 18.284], [-2.36, 9.364, 18.292], [-3.366, 7.362, 19.898], [-2.362, 4.357, 19.867], [0.642, 5.362, 19.903], [-6.363, 6.357, 19.88], [-5.362, 3.355, 19.876], [-0.365, 8.358, 19.868], [-1.365, 1.353, 19.891], [-4.363, 10.362, 19.888]]}, "structure_relaxed_in_r2scan": {"lattice_angstrom": [[4.002, 8.005, 0.0], [-8.005, 4.002, 0.0], [1.343, 0.054, 38.385]], "species": ["Mo", "Mo", "Mo", "Mo", "Mo", "Mo", "Mo", "Mo", "Mo", "Mo", "Mo", "Mo", "Mo", "Mo", "Mo", "Mo", "Mo", "Mo", "Mo", "Mo", "Mo", "Mo", "Mo", "Mo", "Be", "Be", "Be", "Be", "Te", "Te", "Te", "Te", "Te", "Te", "Be", "Be", "Be", "Te", "Te", "Te", "Te", "Te", "Be", "Be", "Be", "Be", "Be", "Te", "Te", "Te", "Te", "Te", "Be", "Be", "Be", "Be", "Be", "Te", "Te", "Te", "Te", "Te", "Be", "Be", "Be", "Be", "Be", "Te", "Te", "Te", "Te", "Te", "Be", "Be", "Be", "Be", "Be", "Te", "Te", "Te", "Te", "Te", "Be", "Be", "Be", "Be", "Be", "Te", "Te", "Te", "Te", "Te", "Be", "Be", "Be", "Be", "Be", "Te", "Te", "Te", "Te", "Te", "Be", "Be", "Be", "Te", "Te", "Te", "Te", "Te", "Te", "Mo", "Be", "Mo", "Mo", "Mo", "Mo", "Mo", "Mo", "Mo", "Be", "Mo", "Mo", "Mo", "Mo", "Mo", "Mo", "Mo", "Mo", "Mo", "Mo", "Mo", "Mo", "Mo", "Mo", "Mo", "Mo", "Mo", "Mo", "Mo", "Mo", "Mo", "Mo", "Mo", "Mo", "Mo", "Mo", "Mo", "Mo", "Mo", "Mo", "Mo", "Mo"], "cartesian_positions_angstrom": [[-5.72, 5.31, -17.037], [-0.719, 10.322, -17.042], [-1.718, 3.308, -17.026], [-2.715, 6.313, -17.034], [-3.724, 9.309, -17.02], [1.283, 4.316, -17.017], [0.277, 7.303, -17.001], [3.287, 8.307, -17.004], [-2.72, 11.332, -15.416], [-3.714, 4.311, -15.434], [0.285, 2.3, -15.393], [-1.737, 8.277, -15.415], [1.322, 9.296, -15.385], [-4.718, 7.316, -15.388], [2.264, 6.318, -15.418], [-0.757, 5.304, -15.386], [-5.708, 5.33, -13.94], [-0.694, 10.237, -14.029], [-1.689, 3.234, -13.959], [-2.78, 6.303, -13.923], [-3.731, 9.392, -13.916], [1.2, 4.326, -13.908], [0.288, 7.327, -13.855], [3.282, 8.269, -13.772], [-6.426, 3.328, -12.858], [-3.807, 4.113, -12.878], [-4.788, 7.5, -12.825], [2.243, 6.192, -12.834], [-1.81, 8.36, -12.303], [-2.79, 1.462, -12.114], [0.399, 2.355, -12.163], [0.28, 5.71, -11.521], [-4.048, 10.742, -11.303], [-3.984, 5.814, -11.212], [-5.888, 5.972, -9.562], [1.966, 6.084, -9.758], [-2.203, 5.967, -9.279], [-1.986, 8.116, -8.519], [-1.988, 3.818, -8.545], [-6.015, 3.943, -8.485], [2.022, 4.045, -8.471], [1.965, 8.06, -8.491], [-3.983, 4.001, -7.084], [3.975, 8.007, -7.091], [-3.928, 8.002, -7.033], [-0.069, 4.006, -7.05], [0.0, 7.979, -7.065], [-0.004, 10.001, -5.66], [-3.998, 5.996, -5.653], [-4.0, 10.013, -5.655], [-0.004, 1.998, -5.658], [-0.005, 5.994, -5.647], [2.001, 6.004, -4.245], [-2.001, 2.001, -4.245], [-2.001, 6.004, -4.245], [-2.001, 10.006, -4.245], [-6.004, 6.004, -4.245], [2.001, 8.005, -2.83], [-2.001, 4.002, -2.83], [-2.001, 8.005, -2.83], [-6.004, 4.002, -2.83], [-6.004, 8.005, -2.83], [-4.002, 8.005, -1.415], [0.0, 0.0, -1.415], [0.0, 4.002, -1.415], [0.0, 8.005, -1.415], [-4.002, 4.002, -1.415], [-4.002, 10.006, 0.0], [0.0, 2.001, 0.0], [0.0, 6.004, 0.0], [0.0, 10.006, 0.0], [-4.002, 6.004, 0.0], [-2.001, 6.004, 1.415], [-2.001, 10.006, 1.415], [-6.004, 6.004, 1.415], [2.001, 6.004, 1.415], [-2.001, 2.001, 1.415], [-2.001, 8.005, 2.83], [-6.004, 4.002, 2.83], [-6.004, 8.005, 2.83], [2.001, 8.005, 2.83], [-2.001, 4.002, 2.83], [0.0, 4.002, 4.245], [0.0, 8.005, 4.245], [-4.002, 4.002, 4.245], [-4.002, 8.005, 4.245], [4.002, 8.005, 4.245], [0.012, 6.009, 5.668], [0.008, 9.984, 5.656], [-3.986, 6.019, 5.639], [-3.992, 10.004, 5.675], [-0.022, 1.987, 5.653], [-6.003, 6.021, 7.016], [2.011, 5.936, 7.085], [-2.009, 2.035, 7.077], [-1.972, 9.999, 7.097], [-1.992, 5.992, 7.09], [-5.908, 4.058, 8.394], [-2.184, 3.97, 8.46], [-5.981, 7.97, 8.469], [-2.022, 8.009, 8.526], [2.068, 7.911, 8.685], [-0.095, 4.12, 9.503], [-7.765, 4.121, 9.839], [-0.063, 7.74, 9.81], [-0.688, 5.787, 11.218], [-0.032, 2.173, 11.201], [-2.817, 10.38, 11.313], [0.451, 9.783, 12.022], [-4.327, 5.348, 11.883], [-5.431, 8.534, 11.93], [1.631, 7.248, 12.143], [-7.485, 4.296, 12.522], [-6.426, 6.388, 13.542], [-5.415, 3.368, 13.584], [-1.359, 1.403, 13.623], [0.597, 5.541, 13.69], [-2.327, 4.491, 13.658], [-4.369, 10.379, 13.678], [-3.512, 7.418, 13.677], [-0.265, 8.224, 13.872], [-4.375, 5.382, 15.03], [-3.355, 2.411, 15.073], [-0.37, 3.396, 15.1], [-5.378, 8.36, 15.109], [-7.342, 4.386, 15.129], [-2.357, 9.338, 15.125], [-1.422, 6.371, 15.134], [1.667, 7.408, 15.196], [-0.35, 8.403, 16.672], [-5.374, 3.38, 16.701], [-6.374, 6.386, 16.72], [-1.338, 1.392, 16.713], [-2.362, 4.362, 16.717], [0.626, 5.381, 16.747], [-4.362, 10.388, 16.734], [-3.36, 7.394, 16.736], [-1.371, 6.378, 18.234], [-0.372, 3.368, 18.241], [-5.372, 8.375, 18.23], [-4.375, 5.369, 18.194], [-3.372, 2.363, 18.216], [1.628, 7.378, 18.269], [-7.374, 4.372, 18.242], [-2.362, 9.382, 18.245], [-3.38, 7.374, 19.867], [-2.369, 4.376, 19.842], [0.636, 5.367, 19.873], [-6.379, 6.365, 19.869], [-5.37, 3.374, 19.85], [-0.374, 8.375, 19.844], [-1.368, 1.368, 19.876], [-4.365, 10.381, 19.845]]}}, {"contact_face": "(110)", "contact_strains_percent": [3.7, -2.2], "area_angstrom2": 64.1, "formula": "Be31Mo52Te37", "electron_barrier_eV": 2.42, "hole_barrier_eV": -0.02, "interface_energy_J_per_m2": 1.91, "rough_electron_barriers_at_the_semiconductors_upper_and_lower_faces_from_the_field_in_its_middle_eV": [2.52, 2.33], "k_mesh": [4, 4, 1], "largest_force_eV_per_angstrom": 0.167, "relaxation_settled": true, "thickest_mixed_layer_angstrom": 0.6, "contact_atoms": 52, "contact_atoms_over_3.6_angstrom_from_the_semiconductors": 28, "structure_from_the_learned_potential": {"lattice_angstrom": [[8.005, 0.0, 0.0], [0.0, 8.005, 0.0], [-1.42, 0.95, 38.074]], "species": ["Mo", "Mo", "Mo", "Mo", "Mo", "Mo", "Mo", "Mo", "Mo", "Mo", "Mo", "Mo", "Mo", "Te", "Mo", "Mo", "Mo", "Mo", "Be", "Te", "Te", "Te", "Te", "Be", "Be", "Te", "Te", "Te", "Te", "Be", "Be", "Be", "Be", "Te", "Te", "Te", "Te", "Be", "Be", "Be", "Be", "Te", "Te", "Te", "Te", "Be", "Be", "Be", "Be", "Te", "Te", "Te", "Te", "Be", "Be", "Be", "Be", "Te", "Te", "Te", "Te", "Be", "Be", "Be", "Be", "Te", "Te", "Te", "Te", "Be", "Be", "Be", "Be", "Te", "Te", "Te", "Te", "Be", "Be", "Te", "Te", "Te", "Te", "Be", "Mo", "Mo", "Mo", "Mo", "Mo", "Mo", "Mo", "Mo", "Be", "Mo", "Mo", "Mo", "Mo", "Mo", "Mo", "Mo", "Mo", "Mo", "Mo", "Mo", "Mo", "Mo", "Mo", "Mo", "Mo", "Mo", "Mo", "Mo", "Mo", "Mo", "Mo", "Mo", "Mo", "Mo", "Mo", "Mo"], "cartesian_positions_angstrom": [[1.938, 3.522, -15.794], [4.588, 4.439, -15.752], [2.02, 0.832, -15.773], [7.311, 2.638, -15.68], [7.311, -0.03, -15.691], [1.95, 6.193, -15.694], [4.642, 1.72, -15.659], [7.312, 5.321, -15.63], [4.669, 7.091, -15.613], [0.774, 1.699, -13.662], [3.159, 5.187, -13.6], [3.224, 2.596, -13.572], [0.72, 7.13, -13.526], [5.852, 3.684, -13.46], [6.032, 6.426, -13.355], [0.687, 4.378, -13.394], [3.336, 7.9, -13.357], [6.058, 0.914, -13.328], [1.86, 0.805, -11.635], [4.195, 1.598, -11.239], [7.856, 2.137, -11.217], [3.989, 6.06, -11.208], [0.058, 5.949, -11.163], [6.038, 6.001, -9.592], [2.011, 5.96, -9.486], [5.969, 3.919, -8.505], [2.002, 3.859, -8.497], [6.045, 0.076, -8.494], [2.004, 0.083, -8.523], [7.989, 4.011, -7.113], [3.994, 4.019, -7.084], [4.036, 8.002, -7.109], [8.01, 7.992, -7.08], [3.996, 6.015, -5.652], [4.004, 1.999, -5.651], [0.006, 5.997, -5.65], [0.0, 2.002, -5.651], [6.004, 2.001, -4.245], [6.004, 6.004, -4.245], [2.001, 2.001, -4.245], [2.001, 6.004, -4.245], [6.004, 4.002, -2.83], [6.004, 8.005, -2.83], [2.001, 4.002, -2.83], [2.001, 8.005, -2.83], [0.0, 0.0, -1.415], [0.0, 4.002, -1.415], [4.002, 0.0, -1.415], [4.002, 4.002, -1.415], [0.0, 2.001, 0.0], [0.0, 6.004, 0.0], [4.002, 2.001, 0.0], [4.002, 6.004, 0.0], [2.001, 6.004, 1.415], [2.001, 2.001, 1.415], [6.004, 6.004, 1.415], [6.004, 2.001, 1.415], [2.001, 8.005, 2.83], [2.001, 4.002, 2.83], [6.004, 8.005, 2.83], [6.004, 4.002, 2.83], [4.002, 4.002, 4.245], [4.002, 0.0, 4.245], [8.005, 4.002, 4.245], [8.005, 0.0, 4.245], [3.99, 6.002, 5.658], [3.987, 1.999, 5.646], [0.014, 5.996, 5.654], [0.01, 2.007, 5.64], [6.006, 2.0, 7.05], [6.004, 5.998, 7.076], [1.99, 2.015, 7.111], [1.999, 6.002, 7.141], [6.172, 0.01, 8.444], [5.845, 3.974, 8.487], [1.922, 0.025, 8.537], [2.077, 3.987, 8.576], [4.074, 0.038, 9.439], [7.94, 4.041, 9.476], [4.17, 6.104, 11.167], [7.718, 6.021, 11.183], [4.238, 1.774, 11.376], [7.822, 2.326, 11.741], [1.938, 6.389, 11.863], [5.928, 6.291, 13.359], [3.29, -0.009, 13.427], [5.935, 0.949, 13.47], [0.541, 4.497, 13.477], [5.863, 3.578, 13.455], [0.608, 7.215, 13.591], [3.201, 5.27, 13.619], [3.198, 2.703, 13.65], [0.694, 1.832, 13.911], [7.225, 5.364, 15.631], [4.556, 1.808, 15.644], [4.571, 7.152, 15.64], [7.252, 0.069, 15.645], [7.171, 2.74, 15.665], [1.877, 6.268, 15.677], [4.566, 4.512, 15.693], [1.822, 3.541, 15.701], [1.93, 0.897, 15.744], [0.549, 1.794, 17.93], [5.888, 0.92, 17.915], [3.242, 0.035, 17.906], [0.539, 4.477, 17.915], [5.886, 3.586, 17.903], [3.22, 2.711, 17.932], [0.531, 7.144, 17.916], [5.895, 6.274, 17.906], [3.228, 5.365, 17.909], [7.202, 2.689, 20.134], [4.551, 1.813, 20.154], [1.896, 0.923, 20.146], [7.202, 5.36, 20.145], [4.549, 4.49, 20.153], [1.883, 3.6, 20.113], [7.196, 0.023, 20.151], [4.554, 7.15, 20.158], [1.88, 6.278, 20.122]]}, "structure_relaxed_in_r2scan": {"lattice_angstrom": [[8.005, 0.0, 0.0], [0.0, 8.005, 0.0], [-1.44, 0.952, 38.015]], "species": ["Mo", "Mo", "Mo", "Mo", "Mo", "Mo", "Mo", "Mo", "Mo", "Mo", "Mo", "Mo", "Mo", "Te", "Mo", "Mo", "Mo", "Mo", "Be", "Te", "Te", "Te", "Te", "Be", "Be", "Te", "Te", "Te", "Te", "Be", "Be", "Be", "Be", "Te", "Te", "Te", "Te", "Be", "Be", "Be", "Be", "Te", "Te", "Te", "Te", "Be", "Be", "Be", "Be", "Te", "Te", "Te", "Te", "Be", "Be", "Be", "Be", "Te", "Te", "Te", "Te", "Be", "Be", "Be", "Be", "Te", "Te", "Te", "Te", "Be", "Be", "Be", "Be", "Te", "Te", "Te", "Te", "Be", "Be", "Te", "Te", "Te", "Te", "Be", "Mo", "Mo", "Mo", "Mo", "Mo", "Mo", "Mo", "Mo", "Be", "Mo", "Mo", "Mo", "Mo", "Mo", "Mo", "Mo", "Mo", "Mo", "Mo", "Mo", "Mo", "Mo", "Mo", "Mo", "Mo", "Mo", "Mo", "Mo", "Mo", "Mo", "Mo", "Mo", "Mo", "Mo", "Mo", "Mo"], "cartesian_positions_angstrom": [[1.959, 3.504, -15.732], [4.616, 4.429, -15.707], [2.021, 0.842, -15.715], [7.326, 2.639, -15.594], [7.355, -0.019, -15.645], [1.989, 6.191, -15.653], [4.656, 1.723, -15.629], [7.336, 5.319, -15.591], [4.687, 7.097, -15.578], [0.803, 1.679, -13.53], [3.218, 5.197, -13.553], [3.264, 2.603, -13.555], [0.747, 7.113, -13.508], [5.871, 3.677, -13.398], [6.031, 6.414, -13.385], [0.76, 4.37, -13.398], [3.333, 7.914, -13.327], [6.063, 0.868, -13.31], [1.764, 0.477, -11.301], [4.098, 1.612, -11.205], [7.798, 2.085, -11.141], [3.999, 6.057, -11.155], [0.108, 5.944, -11.138], [6.052, 6.006, -9.647], [2.04, 5.9, -9.486], [5.977, 3.94, -8.508], [2.01, 3.824, -8.479], [6.034, 0.064, -8.494], [1.98, 0.043, -8.555], [7.997, 4.01, -7.098], [4.002, 4.019, -7.072], [4.046, 8.014, -7.099], [7.975, 7.998, -7.065], [3.992, 6.019, -5.666], [4.005, 2.0, -5.663], [0.008, 5.999, -5.661], [-0.002, 2.003, -5.661], [6.004, 2.001, -4.245], [6.004, 6.004, -4.245], [2.001, 2.001, -4.245], [2.001, 6.004, -4.245], [6.004, 4.002, -2.83], [6.004, 8.005, -2.83], [2.001, 4.002, -2.83], [2.001, 8.005, -2.83], [0.0, 0.0, -1.415], [0.0, 4.002, -1.415], [4.002, 0.0, -1.415], [4.002, 4.002, -1.415], [0.0, 2.001, 0.0], [0.0, 6.004, 0.0], [4.002, 2.001, 0.0], [4.002, 6.004, 0.0], [2.001, 6.004, 1.415], [2.001, 2.001, 1.415], [6.004, 6.004, 1.415], [6.004, 2.001, 1.415], [2.001, 8.005, 2.83], [2.001, 4.002, 2.83], [6.004, 8.005, 2.83], [6.004, 4.002, 2.83], [4.002, 4.002, 4.245], [4.002, 0.0, 4.245], [8.005, 4.002, 4.245], [8.005, 0.0, 4.245], [3.999, 6.007, 5.651], [3.995, 1.998, 5.653], [0.016, 6.003, 5.658], [0.015, 2.004, 5.65], [6.014, 1.97, 7.037], [6.0, 6.011, 7.057], [1.998, 2.003, 7.095], [2.019, 6.024, 7.104], [6.153, -0.004, 8.472], [5.849, 3.965, 8.475], [1.928, 0.022, 8.548], [2.125, 4.004, 8.547], [4.062, 0.007, 9.49], [7.973, 4.274, 9.22], [4.189, 6.014, 11.167], [7.706, 5.989, 11.212], [4.201, 1.786, 11.396], [7.865, 2.133, 11.857], [1.938, 6.35, 11.882], [5.899, 6.294, 13.358], [3.228, 0.024, 13.534], [5.873, 0.905, 13.52], [0.531, 4.487, 13.522], [5.835, 3.578, 13.525], [0.558, 7.257, 13.586], [3.178, 5.315, 13.643], [3.204, 2.724, 13.685], [0.706, 1.839, 14.006], [7.226, 5.379, 15.665], [4.544, 1.818, 15.716], [4.541, 7.152, 15.7], [7.236, 0.053, 15.688], [7.133, 2.73, 15.718], [1.862, 6.259, 15.728], [4.558, 4.522, 15.714], [1.821, 3.565, 15.748], [1.931, 0.9, 15.776], [0.538, 1.794, 17.949], [5.88, 0.914, 17.939], [3.227, 0.029, 17.942], [0.531, 4.477, 17.926], [5.879, 3.597, 17.928], [3.219, 2.715, 17.948], [0.535, 7.138, 17.929], [5.88, 6.272, 17.921], [3.223, 5.365, 17.938], [7.207, 2.69, 20.127], [4.559, 1.815, 20.163], [1.882, 0.929, 20.156], [7.209, 5.362, 20.15], [4.562, 4.481, 20.163], [1.871, 3.601, 20.131], [7.196, 0.015, 20.154], [4.547, 7.156, 20.173], [1.883, 6.273, 20.13]]}}, {"contact_face": "(211)", "contact_strains_percent": [3.7, -4.7], "area_angstrom2": 48.1, "formula": "Be22Mo40Te27", "electron_barrier_eV": 2.36, "hole_barrier_eV": 0.05, "interface_energy_J_per_m2": 1.72, "rough_electron_barriers_at_the_semiconductors_upper_and_lower_faces_from_the_field_in_its_middle_eV": [2.42, 2.3], "k_mesh": [6, 4, 1], "largest_force_eV_per_angstrom": 0.117, "relaxation_settled": true, "thickest_mixed_layer_angstrom": 0.0, "contact_atoms": 40, "contact_atoms_over_3.6_angstrom_from_the_semiconductors": 25, "structure_from_the_learned_potential": {"lattice_angstrom": [[4.002, 4.002, 0.0], [-8.005, 4.002, 0.0], [-3.578, -0.441, 38.328]], "species": ["Mo", "Mo", "Mo", "Mo", "Mo", "Mo", "Mo", "Mo", "Mo", "Mo", "Mo", "Mo", "Be", "Te", "Te", "Te", "Be", "Te", "Te", "Te", "Be", "Be", "Be", "Te", "Te", "Te", "Be", "Be", "Be", "Te", "Te", "Te", "Be", "Be", "Be", "Te", "Te", "Te", "Be", "Be", "Be", "Te", "Te", "Te", "Be", "Be", "Be", "Te", "Te", "Te", "Be", "Be", "Be", "Te", "Te", "Te", "Be", "Be", "Te", "Te", "Te", "Mo", "Mo", "Mo", "Mo", "Mo", "Mo", "Mo", "Mo", "Mo", "Mo", "Mo", "Mo", "Mo", "Mo", "Mo", "Mo", "Mo", "Mo", "Mo", "Mo", "Mo", "Mo", "Mo", "Mo", "Mo", "Mo", "Mo", "Mo"], "cartesian_positions_angstrom": [[-6.267, 3.54, -15.964], [0.706, 4.526, -15.957], [-1.274, 2.541, -15.93], [-4.266, 5.532, -15.911], [2.914, 3.709, -14.734], [-4.083, 2.763, -14.669], [0.938, 1.682, -14.644], [-2.112, 4.76, -14.571], [0.12, 3.904, -13.479], [-1.871, 1.835, -13.462], [-3.018, 6.929, -13.393], [-4.954, 4.829, -13.362], [2.357, 3.274, -12.439], [-0.507, 6.171, -12.0], [0.371, 1.736, -11.774], [-4.1, 6.003, -11.012], [-2.29, 6.01, -9.329], [-1.974, 3.846, -8.533], [1.998, 4.097, -8.564], [-6.006, 4.135, -8.452], [0.069, 3.998, -7.132], [-3.971, 3.984, -7.08], [3.914, 4.025, -7.106], [-4.003, 6.006, -5.652], [0.0, 2.013, -5.64], [0.001, 5.993, -5.647], [-2.001, 2.001, -4.245], [-2.001, 6.004, -4.245], [2.001, 2.001, -4.245], [-2.001, 4.002, -2.83], [-6.004, 4.002, -2.83], [2.001, 4.002, -2.83], [0.0, 0.0, -1.415], [0.0, 4.002, -1.415], [-4.002, 4.002, -1.415], [0.0, 2.001, 0.0], [0.0, 6.004, 0.0], [-4.002, 6.004, 0.0], [-2.001, 6.004, 1.415], [2.001, 2.001, 1.415], [-2.001, 2.001, 1.415], [-6.004, 4.002, 2.83], [2.001, 4.002, 2.83], [-2.001, 4.002, 2.83], [0.0, 4.002, 4.245], [-4.002, 4.002, 4.245], [0.0, 0.0, 4.245], [-0.004, 5.997, 5.655], [-4.004, 6.002, 5.652], [0.003, 2.006, 5.654], [-2.004, 1.993, 7.097], [2.008, 2.1, 7.085], [-2.012, 5.903, 7.083], [-6.018, 3.998, 8.421], [1.892, 4.053, 8.55], [-1.896, 3.939, 8.545], [-3.956, 4.047, 9.629], [-0.07, 0.033, 9.694], [-3.969, 6.006, 11.007], [0.315, 1.632, 11.781], [-4.174, 2.452, 11.871], [-2.962, 6.934, 13.364], [-5.101, 5.038, 13.328], [0.012, 3.928, 13.406], [-1.979, 1.898, 13.442], [-2.856, 4.119, 14.508], [0.2, 1.077, 14.61], [2.174, 3.112, 14.587], [-0.87, 6.118, 14.596], [-3.65, 6.286, 15.829], [-0.644, 3.311, 15.865], [-2.635, 1.322, 15.882], [-5.641, 4.294, 15.889], [1.512, 2.452, 17.164], [-1.51, 5.436, 17.143], [-0.491, 0.447, 17.168], [-3.49, 3.456, 17.134], [0.676, 4.624, 18.472], [-6.324, 3.62, 18.472], [-1.32, 2.618, 18.482], [-4.322, 5.627, 18.491], [-4.17, 2.775, 19.761], [0.83, 1.77, 19.768], [-2.174, 4.783, 19.769], [2.839, 3.771, 19.784], [-5.008, 4.941, 21.111], [0.01, 3.954, 21.076], [-2.978, 6.963, 21.102], [-2.0, 1.945, 21.077]]}, "structure_relaxed_in_r2scan": {"lattice_angstrom": [[4.002, 4.002, 0.0], [-8.005, 4.002, 0.0], [-3.559, -0.444, 38.347]], "species": ["Mo", "Mo", "Mo", "Mo", "Mo", "Mo", "Mo", "Mo", "Mo", "Mo", "Mo", "Mo", "Be", "Te", "Te", "Te", "Be", "Te", "Te", "Te", "Be", "Be", "Be", "Te", "Te", "Te", "Be", "Be", "Be", "Te", "Te", "Te", "Be", "Be", "Be", "Te", "Te", "Te", "Be", "Be", "Be", "Te", "Te", "Te", "Be", "Be", "Be", "Te", "Te", "Te", "Be", "Be", "Be", "Te", "Te", "Te", "Be", "Be", "Te", "Te", "Te", "Mo", "Mo", "Mo", "Mo", "Mo", "Mo", "Mo", "Mo", "Mo", "Mo", "Mo", "Mo", "Mo", "Mo", "Mo", "Mo", "Mo", "Mo", "Mo", "Mo", "Mo", "Mo", "Mo", "Mo", "Mo", "Mo", "Mo", "Mo"], "cartesian_positions_angstrom": [[-6.278, 3.535, -16.031], [0.709, 4.495, -16.027], [-1.286, 2.518, -15.993], [-4.286, 5.521, -15.994], [2.905, 3.69, -14.755], [-4.113, 2.728, -14.751], [0.942, 1.671, -14.654], [-2.124, 4.729, -14.672], [0.083, 3.941, -13.548], [-1.913, 1.821, -13.527], [-2.988, 6.84, -13.46], [-4.948, 4.787, -13.415], [2.274, 3.223, -12.478], [-0.447, 6.234, -11.987], [0.258, 1.78, -11.803], [-4.13, 6.03, -11.081], [-2.277, 5.977, -9.432], [-1.966, 3.85, -8.492], [1.998, 4.13, -8.477], [-5.996, 4.086, -8.467], [0.046, 4.006, -7.08], [-3.982, 3.993, -7.076], [3.952, 4.024, -7.08], [-4.0, 6.003, -5.653], [0.002, 2.013, -5.637], [-0.001, 6.016, -5.645], [-2.001, 2.001, -4.245], [-2.001, 6.004, -4.245], [2.001, 2.001, -4.245], [-2.001, 4.002, -2.83], [-6.004, 4.002, -2.83], [2.001, 4.002, -2.83], [0.0, 0.0, -1.415], [0.0, 4.002, -1.415], [-4.002, 4.002, -1.415], [0.0, 2.001, 0.0], [0.0, 6.004, 0.0], [-4.002, 6.004, 0.0], [-2.001, 6.004, 1.415], [2.001, 2.001, 1.415], [-2.001, 2.001, 1.415], [-6.004, 4.002, 2.83], [2.001, 4.002, 2.83], [-2.001, 4.002, 2.83], [0.0, 4.002, 4.245], [-4.002, 4.002, 4.245], [0.0, 0.0, 4.245], [-0.017, 5.998, 5.655], [-4.011, 6.002, 5.658], [-0.003, 2.008, 5.655], [-2.014, 2.006, 7.071], [2.0, 2.102, 7.07], [-2.022, 5.913, 7.074], [-6.03, 4.004, 8.434], [1.882, 4.066, 8.52], [-1.902, 3.947, 8.532], [-3.959, 4.045, 9.619], [-0.092, 0.048, 9.67], [-3.997, 6.024, 11.004], [0.259, 1.671, 11.743], [-4.224, 2.339, 11.775], [-2.863, 6.985, 13.304], [-4.973, 4.998, 13.341], [0.054, 3.936, 13.385], [-2.01, 1.927, 13.422], [-2.81, 4.124, 14.533], [0.243, 1.088, 14.558], [2.22, 3.128, 14.55], [-0.819, 6.152, 14.583], [-3.607, 6.305, 15.827], [-0.596, 3.317, 15.851], [-2.591, 1.31, 15.878], [-5.615, 4.305, 15.89], [1.543, 2.454, 17.131], [-1.469, 5.445, 17.139], [-0.464, 0.443, 17.135], [-3.454, 3.459, 17.13], [0.702, 4.621, 18.457], [-6.296, 3.626, 18.452], [-1.29, 2.609, 18.455], [-4.289, 5.621, 18.463], [-4.15, 2.761, 19.746], [0.854, 1.76, 19.735], [-2.151, 4.776, 19.733], [2.857, 3.76, 19.747], [-4.992, 4.924, 21.067], [0.021, 3.939, 21.056], [-2.972, 6.935, 21.059], [-1.975, 1.93, 21.047]]}}], "notes_on_the_results": {"notes": ["in cells 1, 2 and 3 the two interfaces together are rich in the semiconductor's anions, as the search could choose among a face's endings and add atoms; a real contact with fewer to draw on could have another barrier", "the chemical potentials given are in the middle of the range that the two crystals allow; the search could add or remove atoms at those, as if from a reservoir, and the interface energy includes what that gained; had the two crystals been their only source, with pure elements left over, the same cells would give about 2.1 J/m², or less if those elements reacted in turn", "at hole barriers under 0.00 eV the Fermi level is inside r²SCAN's own valence band, whose holes may hold the barrier up", "in 1 of its 3 cells the two crystals have mixed, so the interface isn't abrupt: the barrier there is that of the mixed layer found, and not of the contact's own crystal and face, and the interface energy includes the heat of that reaction, as far as this thin cell and short search let it go"]}, "run_times": ["structure search with the learned potential PET-MAD, 4 runs (89 to 153 atoms): 436 to 673 s each on 16 vCPUs (AMD EPYC).", "r²SCAN relaxation in our DFT code, 3 runs (89 to 153 atoms): 156 to 409 s each on 16 vCPUs (AMD EPYC, Intel Xeon).", "r²SCAN single point in our DFT code (153 atoms): 461 s on 60 vCPUs (AMD EPYC).", "r²SCAN single point in our DFT code, 2 runs (89 to 120 atoms): 98 to 157 s each on 16 vCPUs (AMD EPYC)."]}